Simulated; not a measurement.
{"property": "hyperfine couplings of a paramagnetic defect, as ESR and ENDOR would see them", "host": "bixbyite Y₂O₃", "formula": "Y2O3", "defect": "Ca on a site of Y next to Ca on a site of Y", "symbol": "Ca_Y–Ca_Y", "charge": -1, "spin_S": "1/2", "lies_on": "site 1 of Y's 2 kinds (6 O at a mean 2.28 Å in the crystal) and site 2 of Y's 2 kinds (6 O at a mean 2.28 Å in the crystal)", "method": "Every coupling is calculated by DFT, and not measured, in the plane-wave PAW program VASP 6.6.1 (a patched build), with the tensors as in Szász, Hornos, Marsman and Gali (Phys. Rev. B 88, 075202). Each is under its method's name: the screened hybrid HSE06; DD-PBE0, an unscreened hybrid with a share of 1/ε∞ = 0.267 of exact exchange (with ε∞ from r²SCAN in our DFT code); the meta-GGA r²SCAN; or the GGA PBEsol. With less exact exchange a trapped carrier tends to spread further. The cell has 160 sites, on r²SCAN's lattice from our DFT code, with the Γ point alone, a cutoff of 400 eV and the PAW files Ca_sv_GW, O and Y_sv. The starting structure and the spin came from an earlier search over sites, shapes and spins, in r²SCAN and HSE06 in our DFT code. HSE06 relaxed it at that spin, aiming at forces under 0.05 eV/Å. Each method was then made self-consistent at that one structure and spin, from HSE06's orbitals. The contact term includes VASP's perturbative term for the core's polarisation at O, which VASP finds with a GGA's potential in every method. It leaves out the frozen core's polarisation at Ca and Y. The calculation is scalar-relativistic, with no spin–orbit coupling, and so has no g shift and no orbital term. It has no vibrations either. Nuclear spins, moments and abundances are from EasySpin's table, after Stone (IAEA INDC(NDS)-0658 and 0650).", "lab_check": "For nuclei other than transition-metal guests' own, the method passed its check against 73 measured couplings of 45 centres: HSE06's median error in a coupling's size was 7%, with 65 within 30%. DD-PBE0's was 7%, r²SCAN's 10% and PBEsol's 19%. HSE06's median error in 16 measured quadrupole couplings' sizes was 8%, and 58 of 71 centres had the point group of their source's model. Signs weren't checked, and many of the measured values were read from abstracts or from others' tables. Another 8 measured centres have no finished calculation.", "known_error": "In tests in HSE06 on a few centres, the largest coupling of the atom with the most spin changed by up to 7% in a cell twice as large (5 centres, in SiC, AlN, Si₃N₄ and HfO₂), by up to 3% with a higher cutoff and finer grids (9 centres), and by under 1% when relaxed further (10). In the first two of those tests, weaker couplings changed by up to 11% and 6%. All of those were at the Γ point. For five more centres in smaller cells of InGaZnO₄, In₂O₃ and ZnO, three of them at a mean-value point, the higher cutoff and finer grids changed none by over 4%. In narrower gaps the spin reaches further, and the errors are larger: for Se⁺ in Si, in PBEsol, 512 sites on a mesh changed the nearest Si's coupling by about 20%, and a weaker one by over a factor of two. Each PAW file was tested on a few small radicals or free ions, against all-electron X2C in PySCF in the same functional, with the coupling's operator by our own code. Each isotope below has VASP's error in a for the worst test with s-like spin, and for the worst with pure p or d spin, whose a comes from polarisation alone, where there was such a test. Those errors are percentages of the all-electron HSE06 value, and a positive one lies on the side away from zero. With p or d spin, much of r²SCAN's and PBEsol's difference from HSE06 in a is this error in the core's treatment, so b and the atoms' spins compare the functionals more fairly. The field gradients weren't tested in that way. Quadrupole couplings of B, Zn, Ga, Ge and In may be somewhat off. Searching 61 defects again, with three times the random moves, found a lower state at 7 of their 183 stable charges (4%).", "definitions": "Couplings are for H = S·A·I, with the state's whole spin S, and include the sign of the isotope's magnetic moment. The isotropic part a is the contact term. The axial part b is half of the dipolar principal value of largest size, so an axial tensor has a + 2b along its axis and a − b across it. At g = 2, 28.0 MHz splits a line by 1 mT. Vzz is the electric field gradient's principal value of largest size, and η is |Vxx − Vyy|/|Vzz|. In the methods other than HSE06, b and Vzz are from the principal values whose axes lie nearest to HSE06's. An atom's spin is the net spin, in electrons, of all the space that is nearer to it than to any other atom, so a vacancy's is shared among its neighbours. The parts by angular momentum are those within its PAW sphere, which misses much of a diffuse orbital and can take in some of a neighbour's. Places are in Å from the defect's middle. They and the axes are in the Cartesian frame of the primitive cell below. A small v is a vacancy.", "notes": ["In the search this charge was never the lowest, at any Fermi level in the gap, so it would be seen only out of equilibrium, as after light or irradiation."], "structure_in_HSE06": {"in_words": "One Ca lies on a 6-fold site of Y, with 6 O at 2.30 to 2.49 Å. One Ca lies on a 6-fold site of Y, with 6 O at 2.24 to 2.63 Å. Those two atoms are 3.61 Å apart.", "atoms_as_element_x_y_z_spin": ["Ca -1.18 -0.01 1.37 0.00", "Ca 1.18 0.01 -1.37 0.00", "O 2.79 1.02 -2.55 0.00", "O 0.31 1.36 0.27 0.01", "O -2.30 1.47 2.75 0.00", "O 2.70 -1.19 -0.10 0.05", "O -2.61 1.02 -0.22 0.00", "O 0.25 -1.51 -2.94 0.04", "O -2.72 -1.49 2.43 0.00", "O -0.17 1.47 -2.67 0.00", "O 0.26 -1.20 2.86 0.01", "O -0.16 -1.81 -0.01 0.84"]}, "spin_on_all_atoms_by_element": {"HSE06": {"Ca": 0.0, "O": 1.02, "Y": -0.02}, "DD-PBE0": {"Ca": 0.0, "O": 1.02, "Y": -0.02}, "r²SCAN": {"Ca": 0.0, "O": 1.03, "Y": -0.02}, "PBEsol": {"Ca": 0.0, "O": 1.02, "Y": -0.02}}, "isotopes": {"⁴³Ca": {"I": "7/2", "γ/2π_MHz/T": -2.869, "Q_barn": -0.0408, "natural_abundance_percent": 0.135, "tests_on_radicals": {"with s-like spin": {"all_electron_a_in_HSE06_MHz": -299, "VASP's_error_percent": {"HSE06": 2, "r²SCAN": 3, "PBEsol": 3}}, "VASP's_error_in_b_in_HSE06_percent": -3}}, "¹⁷O": {"I": "5/2", "γ/2π_MHz/T": -5.774, "Q_barn": -0.0256, "natural_abundance_percent": 0.038, "tests_on_radicals": {"with s-like spin": {"all_electron_a_in_HSE06_MHz": -275, "VASP's_error_percent": {"HSE06": 3, "r²SCAN": 15, "PBEsol": 6}}, "with pure p spin": {"all_electron_a_in_HSE06_MHz": -58.8, "VASP's_error_percent": {"HSE06": 5, "r²SCAN": 69, "PBEsol": 19}}, "VASP's_error_in_b_in_HSE06_percent": 2}}, "⁸⁹Y": {"I": "1/2", "γ/2π_MHz/T": -2.095, "natural_abundance_percent": 100.0, "tests_on_radicals": {"with pure d spin": "none", "with s-like spin": {"all_electron_a_in_HSE06_MHz": -782, "VASP's_error_percent": {"HSE06": 3, "r²SCAN": 4, "PBEsol": 3}}, "VASP's_error_in_b_in_HSE06_percent": 8}}}, "about_the_shells": "No symmetry was imposed on the runs. The approximate point group has those of the crystal's operations that keep the nearby atoms within 0.07 Å (0.2 Å in a flexible network, if its bonds match), and the main spins and their couplings within 15%, in HSE06 or on a mesh if one was run. Spins and tensors are averaged over it, since the supercell and its k-point often have less symmetry than the defect. Where they split like nuclei by more than that, the group found is too low. A shell is the nuclei of one element that lie about as far from the defect's middle and whose principal values match within about 5% of the largest, by symmetry or by chance. Its values are their mean, and its place, neighbours and axis are those of one of them. Only the defect's own atoms, those with the most spin and the most strongly coupled are given, and none that lies nearly as close to the defect's image in the next cell. The values are for one frozen structure, whose spin can be gathered on fewer atoms than ESR finds. A real centre that hops or tunnels between like distortions shows their average, and one on another of the host's sites may differ.", "approximate_point_group": "C1", "shells": [{"nucleus": "⁴³Ca", "count": 1, "role": "the defect's own", "place_Å": "1.18 0.01 -1.37", "from_the_nearest_atom_with_the_most_spin_Å": 2.63, "neighbours": "6 O at 2.24 to 2.63 Å", "spin_on_each_atom": {"HSE06": 0.003, "DD-PBE0": 0.003, "r²SCAN": 0.0, "PBEsol": 0.0}, "spin_in_its_sphere_in_HSE06": {"s": -0.002, "p": 0.001}, "isotropic_a_MHz": {"HSE06": 4.24, "DD-PBE0": 4.02, "r²SCAN": 4.67, "PBEsol": 3.68}, "axial_b_MHz": {"HSE06": -0.97, "DD-PBE0": -1.0, "r²SCAN": -0.83, "PBEsol": -0.56}, "principal_values_in_HSE06_MHz": [5.23, 5.2, 2.29], "axis_of_b_in_HSE06": "0.67 0.56 -0.49", "quadrupole_coupling_eQVzz/h_MHz": {"HSE06": -2.3, "DD-PBE0": -2.34, "r²SCAN": -2.08, "PBEsol": -1.77}, "η_in_HSE06": 0.7}, {"nucleus": "⁴³Ca", "count": 1, "role": "the defect's own", "place_Å": "-1.18 -0.01 1.37", "from_the_nearest_atom_with_the_most_spin_Å": 2.49, "neighbours": "6 O at 2.30 to 2.49 Å", "spin_on_each_atom": {"HSE06": -0.003, "DD-PBE0": -0.003, "r²SCAN": -0.004, "PBEsol": -0.003}, "spin_in_its_sphere_in_HSE06": {"s": -0.001, "d": -0.002}, "isotropic_a_MHz": {"HSE06": 1.43, "DD-PBE0": 1.44, "r²SCAN": 1.57, "PBEsol": 1.14}, "axial_b_MHz": {"HSE06": -0.24, "DD-PBE0": -0.24, "r²SCAN": -0.18, "PBEsol": -0.21}, "principal_values_in_HSE06_MHz": [1.73, 1.62, 0.95], "axis_of_b_in_HSE06": "-0.32 0.78 0.55", "quadrupole_coupling_eQVzz/h_MHz": {"HSE06": -4.08, "DD-PBE0": -4.08, "r²SCAN": -3.94, "PBEsol": -3.65}, "η_in_HSE06": 0.44}, {"nucleus": "¹⁷O", "count": 1, "role": "the one with the most spin in HSE06", "place_Å": "-0.16 -1.81 -0.01", "neighbours": "2 Y at 2.29 to 2.32 Å and 2 Ca at 2.49 to 2.63 Å", "spin_on_each_atom": {"HSE06": 0.844, "DD-PBE0": 0.859, "r²SCAN": 0.721, "PBEsol": 0.557}, "spin_in_its_sphere_in_HSE06": {"s": 0.011, "p": 0.663}, "isotropic_a_MHz": {"HSE06": -37.9, "DD-PBE0": -38.8, "r²SCAN": -78.7, "PBEsol": -18.4}, "core's_part_of_a_in_HSE06_MHz": 104, "axial_b_MHz": {"HSE06": -122, "DD-PBE0": -124, "r²SCAN": -106, "PBEsol": -79.4}, "principal_values_in_HSE06_MHz": [-281, 84.6, 83.2], "axis_of_b_in_HSE06": "0.67 0.49 -0.56", "quadrupole_coupling_eQVzz/h_MHz": {"HSE06": -15.5, "DD-PBE0": -15.7, "r²SCAN": -13.1, "PBEsol": -9.55}, "η_in_HSE06": 0.04}, {"nucleus": "¹⁷O", "count": 1, "place_Å": "-2.20 -3.86 -0.07", "from_the_nearest_atom_with_the_most_spin_Å": 2.89, "neighbours": "4 Y at 2.25 to 2.37 Å", "spin_on_each_atom": {"HSE06": 0.054, "DD-PBE0": 0.05, "r²SCAN": 0.081, "PBEsol": 0.097}, "spin_in_its_sphere_in_HSE06": {"s": 0.002, "p": 0.051}, "isotropic_a_MHz": {"HSE06": -10.4, "DD-PBE0": -10.4, "r²SCAN": -14.7, "PBEsol": -7.97}, "core's_part_of_a_in_HSE06_MHz": 8.14, "axial_b_MHz": {"HSE06": -9.64, "DD-PBE0": -9.04, "r²SCAN": -13.5, "PBEsol": -15.0}, "principal_values_in_HSE06_MHz": [-29.7, -0.87, -0.71], "axis_of_b_in_HSE06": "0.65 0.73 0.21", "quadrupole_coupling_eQVzz/h_MHz": {"HSE06": 1.06, "DD-PBE0": 1.04, "r²SCAN": 1.34, "PBEsol": 1.34}, "η_in_HSE06": 0.72}, {"nucleus": "¹⁷O", "count": 1, "place_Å": "2.70 -1.19 -0.10", "from_the_nearest_atom_with_the_most_spin_Å": 2.93, "neighbours": "3 Y at 2.25 to 2.28 Å and 1 Ca at 2.31 Å", "spin_on_each_atom": {"HSE06": 0.048, "DD-PBE0": 0.044, "r²SCAN": 0.075, "PBEsol": 0.093}, "spin_in_its_sphere_in_HSE06": {"s": 0.001, "p": 0.045}, "isotropic_a_MHz": {"HSE06": -7.18, "DD-PBE0": -7.18, "r²SCAN": -11.0, "PBEsol": -5.13}, "core's_part_of_a_in_HSE06_MHz": 7.17, "axial_b_MHz": {"HSE06": -8.51, "DD-PBE0": -7.92, "r²SCAN": -12.2, "PBEsol": -14.0}, "principal_values_in_HSE06_MHz": [-24.2, 1.37, 1.29], "axis_of_b_in_HSE06": "0.97 0.22 0.05", "quadrupole_coupling_eQVzz/h_MHz": {"HSE06": -0.74, "DD-PBE0": -0.67, "r²SCAN": -1.09, "PBEsol": -1.32}, "η_in_HSE06": 0.82}, {"nucleus": "¹⁷O", "count": 1, "place_Å": "0.25 -1.51 -2.94", "from_the_nearest_atom_with_the_most_spin_Å": 2.98, "neighbours": "3 Y at 2.24 to 2.27 Å and 1 Ca at 2.38 Å", "spin_on_each_atom": {"HSE06": 0.036, "DD-PBE0": 0.034, "r²SCAN": 0.054, "PBEsol": 0.069}, "spin_in_its_sphere_in_HSE06": {"s": 0.001, "p": 0.033}, "isotropic_a_MHz": {"HSE06": -5.08, "DD-PBE0": -5.11, "r²SCAN": -7.7, "PBEsol": -3.51}, "core's_part_of_a_in_HSE06_MHz": 5.32, "axial_b_MHz": {"HSE06": -6.44, "DD-PBE0": -6.04, "r²SCAN": -8.89, "PBEsol": -10.4}, "principal_values_in_HSE06_MHz": [-18.0, 1.38, 1.33], "axis_of_b_in_HSE06": "-0.08 -0.11 0.99", "quadrupole_coupling_eQVzz/h_MHz": {"HSE06": -1.51, "DD-PBE0": -1.5, "r²SCAN": -1.72, "PBEsol": -1.67}, "η_in_HSE06": 0.4}, {"nucleus": "⁸⁹Y", "count": 1, "place_Å": "-1.22 -2.78 -1.79", "from_the_nearest_atom_with_the_most_spin_Å": 2.29, "neighbours": "6 O at 2.25 to 2.29 Å", "spin_on_each_atom": {"HSE06": -0.011, "DD-PBE0": -0.011, "r²SCAN": -0.012, "PBEsol": -0.01}, "spin_in_its_sphere_in_HSE06": {"s": -0.002, "p": -0.007, "d": -0.013, "f": 0.001}, "isotropic_a_MHz": {"HSE06": 7.69, "DD-PBE0": 7.67, "r²SCAN": 7.68, "PBEsol": 6.3}, "axial_b_MHz": {"HSE06": -0.17, "DD-PBE0": -0.17, "r²SCAN": -0.15, "PBEsol": 0.16}, "principal_values_in_HSE06_MHz": [7.99, 7.72, 7.36]}, {"nucleus": "⁸⁹Y", "count": 1, "place_Å": "1.56 -2.43 1.42", "from_the_nearest_atom_with_the_most_spin_Å": 2.32, "neighbours": "6 O at 2.23 to 2.32 Å", "spin_on_each_atom": {"HSE06": -0.009, "DD-PBE0": -0.009, "r²SCAN": -0.01, "PBEsol": -0.008}, "spin_in_its_sphere_in_HSE06": {"s": -0.002, "p": -0.006, "d": -0.011, "f": 0.001}, "isotropic_a_MHz": {"HSE06": 7.25, "DD-PBE0": 7.22, "r²SCAN": 7.04, "PBEsol": 5.72}, "axial_b_MHz": {"HSE06": -0.15, "DD-PBE0": -0.15, "r²SCAN": -0.19, "PBEsol": -0.24}, "principal_values_in_HSE06_MHz": [7.46, 7.33, 6.95], "axis_of_b_in_HSE06": "-0.35 0.82 0.46"}], "agreement_between_methods": {"about": "Each is against HSE06. The overlap is 1 − Σ|s − s′|/Σ(|s| + |s′|) over all atoms, and is 1 where their spins are the same. The counts and the mean are over the shells above that have a principal value of 5 MHz or more in HSE06, and the mean is of the changes' sizes, in the principal value whose axis lies nearest to that of HSE06's largest. DD-PBE0 has nearly HSE06's share of exact exchange in this host, so their agreement is little test.", "DD-PBE0": {"overlap_of_the_atoms'_spins": 0.99, "shells_with_the_same_sign_of_a": "7 of 7", "same_strongest_shell": true, "mean_change_in_the_largest_principal_value_percent": 3}, "r²SCAN": {"overlap_of_the_atoms'_spins": 0.88, "shells_with_the_same_sign_of_a": "7 of 7", "same_strongest_shell": true, "mean_change_in_the_largest_principal_value_percent": 20}, "PBEsol": {"overlap_of_the_atoms'_spins": 0.72, "shells_with_the_same_sign_of_a": "7 of 7", "same_strongest_shell": true, "mean_change_in_the_largest_principal_value_percent": 29}}, "host_crystal": {"space_group": "Ia-3", "primitive_cell_Å": ["5.3045 5.3045 5.3045", "5.3045 -5.3045 -5.3045", "-5.3045 5.3045 -5.3045"], "supercell_matrix": [[-1, 1, 0], [0, -1, 1], [1, 2, 1]], "nearest_image_Å": 15}, "run_times": ["a rough start in PBEsol or PBEsol+U, an HSE06 relaxation, and the couplings in HSE06 and then in the three other methods, in VASP (160 atoms): 4,840 s on 32 vCPUs (AMD EPYC)."]}